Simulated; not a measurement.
{"formula": "YIn3Se6", "space_group": "P2_1/m", "property": "orbital make-up of the electronic states", "method": {"name": "r²SCAN+rVV10, with Löwdin's projections of the states", "program": "our DFT code", "known_error": "In our tests on 61 crystals, our DFT code and VASP agreed within 0.05 eV on a centre and 1 point on a share nine times in ten, but another choice of orbitals often changes a share by 10 to 60% of itself, and typically moves a centre by 0.1 eV, or by 0.3 for an early metal's d and 0.7 for a metal's p."}, "notes": ["Our DFT code projects the states on free atoms' orbitals, made orthogonal by Löwdin's method, and our own script averages over energy, so counts and shares are approximate.", "A shell's centre is the mean energy of the middle 80% of its filled states, over all its element's atoms, and its marks are the means around their 10% and 90% points. Its count includes its share of the bonds, so a formally empty shell has one too.", "Energies are from the valence-band top, and states are counted down to −17 eV. A shell may have gaps between its marks, so its centre is a mean and needn't be a level. Weight in a distant band can pull a mark far out, and the centre too.", "The shares of the highest filled and the lowest empty state are means over any states that are degenerate with them. Those within 0.3 eV can differ, since a flatter band nearby can outweigh that state.", "The rest of the states lies in shells that aren't named, such as most elements' outer s, or in no orbital, as between the atoms. Most metals' empty p shells aren't projected on, so their neighbours' counts and shares take in part of that weight.", "The d shell of Y is wide enough to take in part of the neighbours' states, so its weight in the filled states can be too high.", "These states are calculated without spin–orbit coupling, which would split In 5p and Se 4p."], "caution": "Some of these results are doubtful; see the notes after them.", "structure": {"cell": {"a": 11.321, "b": 4.01, "c": 11.721, "beta": 112.03}, "sites": [["Y", "2e", 0.2029, 0.25, 0.0496], ["In", "2e", 0.3339, 0.25, 0.4393], ["In", "2e", 0.5966, 0.25, 0.1698], ["In", "2e", 0.9779, 0.25, 0.7046], ["Se", "2e", 0.1057, 0.25, 0.4561], ["Se", "2e", 0.237, 0.25, 0.7974], ["Se", "2e", 0.5608, 0.25, 0.3949], ["Se", "2e", 0.5906, 0.25, 0.93], ["Se", "2e", 0.759, 0.25, 0.7464], ["Se", "2e", 0.9654, 0.25, 0.1012]], "relaxed_in": "r²SCAN+rVV10", "starting_structure": "a calculated one from the Alexandria database"}, "values": {"filled_shells": {"Y 4d": {"electrons_per_atom": 1.8, "centre_eV": null, "lower_mark_eV": null, "upper_mark_eV": -0.8}, "In 5s": {"electrons_per_atom": 1.0, "centre_eV": -5.95, "lower_mark_eV": -11.6, "upper_mark_eV": -3.3}, "In 5p": {"electrons_per_atom": 1.6, "centre_eV": null, "lower_mark_eV": null, "upper_mark_eV": -1.7}, "Se 4p": {"electrons_per_atom": 4.6, "centre_eV": -2.4, "lower_mark_eV": -5.1, "upper_mark_eV": -0.7}}, "shares_within_0.3_eV_of_the_valence_band_top_percent": {"Se 4p": 90, "Y 4d": 3, "In 5p": 3, "In 5s": 1, "the rest": 3}, "shares_within_0.3_eV_of_the_conduction_band_bottom_percent": {"In 5s": 42, "Se 4p": 29, "In 5p": 5, "Y 4d": 2, "the rest": 22}, "shares_of_the_highest_filled_state_percent": {"Se 4p": 92, "Y 4d": 3, "In 5p": 2, "In 5s": 1, "the rest": 2}, "shares_of_the_lowest_empty_state_percent": {"In 5s": 46, "Se 4p": 22, "In 5p": 4, "Y 4d": 1, "the rest": 28}}, "ground_state": {"method": "r²SCAN+rVV10", "program": "our DFT code", "energy_above_hull_meV_per_atom": 26, "magnetic_order": "none"}, "notes_on_the_results": {"notes": ["Part of Y 4d lies far down, among the s bands, which pull its lower mark down to −11.2 eV, and can pull its centre too, which comes out at −3.21 eV, so neither is given as a value.", "Part of In 5p lies far down, among the s bands, which pull its lower mark down to −13.1 eV, and can pull its centre too, which comes out at −5.77 eV, so neither is given as a value.", "At the conduction-band bottom the band is so light that few k-points lie near it, so the shares within 0.3 eV of it may be off by 10 points.", "The remaining notes are on the crystal's structure and ground state.", "At its size, the gap in r²SCAN+rVV10 is typically 20 to 40% too narrow, by our tests, and can be under half the real one."]}, "run_times": {"this_property": ["Our DFT code, r²SCAN+rVV10 single point with density of states (20 atoms, 63 k-points, 420-point k-mesh for the density of states): 59 s on 16 vCPUs (AMD EPYC)."]}}